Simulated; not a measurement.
{"series": "Cu in conducting nitrides, on a non-metal's site", "what_changes": "the host", "about": "These values are gathered from the members' own records, and the series may have further members that aren't given here. A pair of members is compared in the methods that have both. The methods disagree on it if two put it in opposite orders, each by more than any stated margin, and it's otherwise too close to tell if one is within that margin. Signs are counted likewise. A percentage is null where the mean size is within the margin. Agreement between methods doesn't show that they're right.", "quantities": [{"quantity": "the solution energy from the guest's element, with the replaced atom going to its own pure element, in eV", "methods_and_checks": ["Calculated in the DFT code at 0 K, at r²SCAN's structures, which began from a learned potential's search. The other methods are single points. These solution energies haven't been checked against measurements."], "members": [{"member": "TiN (N site)", "r²SCAN": 6.52, "PBEsol": 6.21, "RPBE": 5.5, "optB86b-vdW": 6.19}, {"member": "Ti₂AlN (N site)", "r²SCAN": 7.65, "PBEsol": 7.6, "RPBE": 6.68, "optB86b-vdW": 7.47}, {"member": "Ti₂N (N site)", "r²SCAN": 7.23, "PBEsol": 7.4, "RPBE": 6.4, "optB86b-vdW": 7.28}, {"member": "ordered TiAlN₂ (N site)", "r²SCAN": 8.54, "PBEsol": 7.93, "RPBE": 7.25, "optB86b-vdW": 7.99}, {"member": "ordered Ti₂CN (C site)", "r²SCAN": 4.4, "PBEsol": 3.88, "RPBE": 3.96, "optB86b-vdW": 3.94}, {"member": "ordered Ti₂CN (N site)", "r²SCAN": 6.05, "PBEsol": 5.81, "RPBE": 5.05, "optB86b-vdW": 5.78}, {"member": "V₂N (N site)", "r²SCAN": 6.82, "PBEsol": 7.11, "RPBE": 6.08, "optB86b-vdW": 6.89}, {"member": "hexagonal VN (N site)", "r²SCAN": 8.9, "PBEsol": 8.86, "RPBE": 7.88, "optB86b-vdW": 8.69}, {"member": "ZrN (N site)", "r²SCAN": 5.83, "PBEsol": 5.83, "RPBE": 5.07, "optB86b-vdW": 5.8}, {"member": "Nb₂N (N site)", "r²SCAN": 6.09, "PBEsol": 6.38, "RPBE": 5.47, "optB86b-vdW": 6.25}, {"member": "Nb₄N₃ (N site)", "r²SCAN": 5.79, "PBEsol": 5.92, "RPBE": 5.09, "optB86b-vdW": 5.81}, {"member": "hexagonal NbN (N site)", "r²SCAN": 8.42, "PBEsol": 8.16, "RPBE": 7.41, "optB86b-vdW": 8.13}, {"member": "orthorhombic MoN (N site)", "note": "Its own record lists a doubt.", "r²SCAN": 5.06, "PBEsol": 4.62, "RPBE": 4.03, "optB86b-vdW": 4.66}, {"member": "tetragonal Mo₂N (N site)", "note": "Its own record lists a doubt.", "r²SCAN": 4.5, "PBEsol": 4.76, "RPBE": 3.86, "optB86b-vdW": 4.62}, {"member": "Ta₂N (N site)", "r²SCAN": 6.32, "PBEsol": 6.51, "RPBE": 5.62, "optB86b-vdW": 6.38}, {"member": "Ta₄N₅ (N site)", "r²SCAN": 3.88, "PBEsol": 3.7, "RPBE": 3.26, "optB86b-vdW": 3.75}, {"member": "Ta₅N₆ (N site)", "note": "Its own record lists a doubt.", "r²SCAN": 3.62, "PBEsol": 3.74, "RPBE": 3.15, "optB86b-vdW": 3.68}, {"member": "ordered Ta₄N₃ (N site)", "note": "Its own record lists a doubt.", "r²SCAN": 5.63, "PBEsol": 5.9, "RPBE": 4.96, "optB86b-vdW": 5.72}, {"member": "ordered TiTaN₂ (N site)", "r²SCAN": 5.63, "PBEsol": 5.73, "RPBE": 4.91, "optB86b-vdW": 5.64}, {"member": "ε-TaN (N site)", "note": "Its own record lists a doubt.", "r²SCAN": 7.47, "PBEsol": 7.32, "RPBE": 6.56, "optB86b-vdW": 7.28}, {"member": "θ-TaN (N site)", "note": "Its own record lists a doubt.", "r²SCAN": 9.05, "PBEsol": 8.81, "RPBE": 7.98, "optB86b-vdW": 8.74}, {"member": "NbO-type WN (N site)", "r²SCAN": 3.4, "PBEsol": 3.44, "RPBE": 2.93, "optB86b-vdW": 3.48}, {"member": "tetragonal W₂N (N site)", "note": "Its own record lists a doubt.", "r²SCAN": 4.96, "PBEsol": 4.81, "RPBE": 4.06, "optB86b-vdW": 4.8}], "agreement": {"margin": 0.05, "all methods": {"on_each_member's_sign": {"agree": 23, "disagree": 0}, "on_each_pair's_order": {"agree": 235, "disagree": 10, "too_close_to_tell": 8}}, "PBEsol against r²SCAN": {"on_each_member's_sign": {"agree": 23, "disagree": 0}, "on_each_pair's_order": {"agree": 236, "disagree": 9, "too_close_to_tell": 8}, "mean_difference": -0.0578, "mean_absolute_difference_as_percent_of_the_mean_size": 3.6, "mean_absolute_difference_in_changes_between_members_as_percent_of_their_mean_size": 15.8}, "RPBE against r²SCAN": {"on_each_member's_sign": {"agree": 23, "disagree": 0}, "on_each_pair's_order": {"agree": 243, "disagree": 3, "too_close_to_tell": 7}, "mean_difference": -0.809, "mean_absolute_difference_as_percent_of_the_mean_size": 13.1, "mean_absolute_difference_in_changes_between_members_as_percent_of_their_mean_size": 13.2}, "optB86b-vdW against r²SCAN": {"on_each_member's_sign": {"agree": 23, "disagree": 0}, "on_each_pair's_order": {"agree": 241, "disagree": 4, "too_close_to_tell": 8}, "mean_difference": -0.121, "mean_absolute_difference_as_percent_of_the_mean_size": 3.0, "mean_absolute_difference_in_changes_between_members_as_percent_of_their_mean_size": 12.2}}}, {"quantity": "the migration barrier of the guest and a vacancy as a pair, along the easiest direction, in eV", "methods_and_checks": ["Calculated in the DFT code at 0 K, at r²SCAN's structures, which began from a learned potential's search. The other methods are single points. In compounds, activation energies were on average 51% off the measured ones, and 9 of 10 were too high. That misses our mark for the values."], "members": [{"member": "TiN (N site)", "r²SCAN": 2.89, "PBEsol": 2.82, "RPBE": 2.55, "optB86b-vdW": 2.86}, {"member": "ordered TiAlN₂ (N site)", "r²SCAN": 3.7, "PBEsol": 3.33, "RPBE": 3.21, "optB86b-vdW": 3.43}, {"member": "hexagonal VN (N site)", "note": "A host atom's hop limits the path, and atoms can take wrong sites well under its top. Cycles with two host atoms on wrong sites weren't tried, so the barrier is an upper bound. Its own record lists a doubt.", "r²SCAN": 2.94, "PBEsol": 2.65, "RPBE": 2.51, "optB86b-vdW": 2.63}, {"member": "ZrN (N site)", "r²SCAN": 3.12, "PBEsol": 3.06, "RPBE": 2.81, "optB86b-vdW": 3.09}, {"member": "hexagonal NbN (N site)", "r²SCAN": 2.87, "PBEsol": 2.55, "RPBE": 2.46, "optB86b-vdW": 2.58}, {"member": "ordered TiTaN₂ (N site)", "r²SCAN": 2.62, "PBEsol": 2.61, "RPBE": 2.37, "optB86b-vdW": 2.63}, {"member": "θ-TaN (N site)", "note": "Its own record lists a doubt.", "r²SCAN": 3.42, "PBEsol": 2.99, "RPBE": 2.95, "optB86b-vdW": 3.03}], "agreement": {"margin": 0.05, "all methods": {"on_each_member's_sign": {"agree": 7, "disagree": 0}, "on_each_pair's_order": {"agree": 15, "disagree": 2, "too_close_to_tell": 4}}, "PBEsol against r²SCAN": {"on_each_member's_sign": {"agree": 7, "disagree": 0}, "on_each_pair's_order": {"agree": 16, "disagree": 2, "too_close_to_tell": 3}, "mean_difference": -0.221, "mean_absolute_difference_as_percent_of_the_mean_size": 7.2, "mean_absolute_difference_in_changes_between_members_as_percent_of_their_mean_size": 46.6}, "RPBE against r²SCAN": {"on_each_member's_sign": {"agree": 7, "disagree": 0}, "on_each_pair's_order": {"agree": 18, "disagree": 0, "too_close_to_tell": 3}, "mean_difference": -0.386, "mean_absolute_difference_as_percent_of_the_mean_size": 12.5, "mean_absolute_difference_in_changes_between_members_as_percent_of_their_mean_size": 24.7}, "optB86b-vdW against r²SCAN": {"on_each_member's_sign": {"agree": 7, "disagree": 0}, "on_each_pair's_order": {"agree": 15, "disagree": 1, "too_close_to_tell": 5}, "mean_difference": -0.187, "mean_absolute_difference_as_percent_of_the_mean_size": 6.2, "mean_absolute_difference_in_changes_between_members_as_percent_of_their_mean_size": 44.2}}}, {"quantity": "the activation energy at a fixed concentration of vacancies, in eV", "methods_and_checks": ["Calculated in the DFT code at 0 K, at r²SCAN's structures, which began from a learned potential's search. The other methods are single points. In compounds, activation energies were on average 51% off the measured ones, and 9 of 10 were too high. That misses our mark for the values."], "members": [{"member": "TiN (N site)", "r²SCAN": 2.87, "PBEsol": 2.79, "RPBE": 2.53, "optB86b-vdW": 2.84}, {"member": "ordered TiAlN₂ (N site)", "r²SCAN": 2.69, "PBEsol": 2.65, "RPBE": 2.4, "optB86b-vdW": 2.65}, {"member": "hexagonal VN (N site)", "note": "A host atom's hop limits the path, and atoms can take wrong sites well under its top. Cycles with two host atoms on wrong sites weren't tried, so the barrier is an upper bound. Its own record lists a doubt.", "r²SCAN": 2.44, "PBEsol": 2.18, "RPBE": 2.05, "optB86b-vdW": 2.18}, {"member": "ZrN (N site)", "r²SCAN": 3.01, "PBEsol": 2.98, "RPBE": 2.73, "optB86b-vdW": 3.0}, {"member": "hexagonal NbN (N site)", "r²SCAN": 2.23, "PBEsol": 1.9, "RPBE": 1.84, "optB86b-vdW": 1.95}, {"member": "ordered TiTaN₂ (N site)", "r²SCAN": 2.34, "PBEsol": 1.95, "RPBE": 1.93, "optB86b-vdW": 2.08}, {"member": "θ-TaN (N site)", "note": "Its own record lists a doubt.", "r²SCAN": 2.53, "PBEsol": 2.16, "RPBE": 2.12, "optB86b-vdW": 2.2}], "agreement": {"margin": 0.05, "all methods": {"on_each_member's_sign": {"agree": 7, "disagree": 0}, "on_each_pair's_order": {"agree": 19, "disagree": 0, "too_close_to_tell": 2}}, "PBEsol against r²SCAN": {"on_each_member's_sign": {"agree": 7, "disagree": 0}, "on_each_pair's_order": {"agree": 19, "disagree": 0, "too_close_to_tell": 2}, "mean_difference": -0.214, "mean_absolute_difference_as_percent_of_the_mean_size": 8.3, "mean_absolute_difference_in_changes_between_members_as_percent_of_their_mean_size": 54.5}, "RPBE against r²SCAN": {"on_each_member's_sign": {"agree": 7, "disagree": 0}, "on_each_pair's_order": {"agree": 21, "disagree": 0}, "mean_difference": -0.359, "mean_absolute_difference_as_percent_of_the_mean_size": 13.9, "mean_absolute_difference_in_changes_between_members_as_percent_of_their_mean_size": 18.6}, "optB86b-vdW against r²SCAN": {"on_each_member's_sign": {"agree": 7, "disagree": 0}, "on_each_pair's_order": {"agree": 20, "disagree": 0, "too_close_to_tell": 1}, "mean_difference": -0.173, "mean_absolute_difference_as_percent_of_the_mean_size": 6.7, "mean_absolute_difference_in_changes_between_members_as_percent_of_their_mean_size": 46.0}}}, {"quantity": "the binding energy of the lowest pair of the guest and a vacancy, positive where they attract, in eV", "methods_and_checks": ["Calculated in the DFT code at 0 K, at r²SCAN's structures, which began from a learned potential's search. The other methods are single points. In compounds, activation energies were on average 51% off the measured ones, and 9 of 10 were too high. That misses our mark for the values."], "members": [{"member": "TiN (N site)", "r²SCAN": 0.03, "PBEsol": 0.03, "RPBE": 0.02, "optB86b-vdW": 0.02}, {"member": "ordered TiAlN₂ (N site)", "r²SCAN": 1.01, "PBEsol": 0.68, "RPBE": 0.82, "optB86b-vdW": 0.78}, {"member": "hexagonal VN (N site)", "note": "A host atom's hop limits the path, and atoms can take wrong sites well under its top. Cycles with two host atoms on wrong sites weren't tried, so the barrier is an upper bound. Its own record lists a doubt.", "r²SCAN": 0.5, "PBEsol": 0.47, "RPBE": 0.46, "optB86b-vdW": 0.45}, {"member": "ZrN (N site)", "r²SCAN": 0.11, "PBEsol": 0.08, "RPBE": 0.08, "optB86b-vdW": 0.09}, {"member": "hexagonal NbN (N site)", "r²SCAN": 0.64, "PBEsol": 0.65, "RPBE": 0.62, "optB86b-vdW": 0.63}, {"member": "ordered TiTaN₂ (N site)", "r²SCAN": 0.28, "PBEsol": 0.66, "RPBE": 0.44, "optB86b-vdW": 0.55}, {"member": "θ-TaN (N site)", "note": "Its own record lists a doubt.", "r²SCAN": 0.89, "PBEsol": 0.84, "RPBE": 0.83, "optB86b-vdW": 0.83}], "agreement": {"margin": 0.05, "all methods": {"on_each_member's_sign": {"agree": 6, "disagree": 0, "too_close_to_tell": 1}, "on_each_pair's_order": {"agree": 15, "disagree": 2, "too_close_to_tell": 4}}, "PBEsol against r²SCAN": {"on_each_member's_sign": {"agree": 6, "disagree": 0, "too_close_to_tell": 1}, "on_each_pair's_order": {"agree": 15, "disagree": 2, "too_close_to_tell": 4}, "mean_difference": -0.00714, "mean_absolute_difference_as_percent_of_the_mean_size": 24.0, "mean_absolute_difference_in_changes_between_members_as_percent_of_their_mean_size": 46.9}, "RPBE against r²SCAN": {"on_each_member's_sign": {"agree": 6, "disagree": 0, "too_close_to_tell": 1}, "on_each_pair's_order": {"agree": 19, "disagree": 0, "too_close_to_tell": 2}, "mean_difference": -0.0271, "mean_absolute_difference_as_percent_of_the_mean_size": 14.7, "mean_absolute_difference_in_changes_between_members_as_percent_of_their_mean_size": 24.1}, "optB86b-vdW against r²SCAN": {"on_each_member's_sign": {"agree": 6, "disagree": 0, "too_close_to_tell": 1}, "on_each_pair's_order": {"agree": 19, "disagree": 1, "too_close_to_tell": 1}, "mean_difference": -0.0157, "mean_absolute_difference_as_percent_of_the_mean_size": 18.8, "mean_absolute_difference_in_changes_between_members_as_percent_of_their_mean_size": 33.7}}}]}